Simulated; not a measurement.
{"formula": "Ta2Ni9Au", "space_group": "P4/mmm", "property": "electric field gradients and quadrupole couplings", "method": {"name": "r²SCAN", "program": "our DFT code", "known_error": "These runs use our DFT code's usual PAW data, as the ground state did."}, "notes": ["The gradients are for atoms at rest. Vzz is the tensor's principal value of largest size. A coupling is the size of eQVzz/h, for the isotope's tabulated quadrupole moment Q (Stone, IAEA, INDC(NDS)-0833, 2021). A site's number counts its element's sites in the structure's order.", "Spin–orbit coupling is left out, which can move the gradients at and beside Ta and Au. In our tests it moved some heavy elements' by next to nothing, and Bi's in Bi₂Se₃ by over half.", "The gradients are those of the magnetic state, whose order, uneven filling of the orbitals or slight distortion can give a site a gradient or an asymmetry that the structure's symmetry forbids. Where it makes a site's atoms differ, the largest is given. An NQR line leaves out the hyperfine field of that order, which would split it."], "caution": "Some of these results are doubtful; see the notes after them.", "structure": {"cell": {"a": 3.638, "c": 10.949}, "sites": [["Ta", "2g", 0, 0, 0.3294], ["Ni", "1c", 0.5, 0.5, 0], ["Ni", "2e", 0, 0.5, 0.5], ["Ni", "2h", 0.5, 0.5, 0.3377], ["Ni", "4i", 0, 0.5, 0.1739], ["Au", "1a", 0, 0, 0]], "relaxed_in": "r²SCAN", "starting_structure": "a guess, made by putting other elements into a known structure and scaling its cell"}, "values": {"sites": {"Ta": {"Vzz_1e21_V_per_m2": 0.88, "asymmetry": 0.0, "isotope": "181Ta", "quadrupole_coupling_size_MHz": 67.2, "highest_NQR_line_MHz": 14.4}, "Ni1": {"Vzz_1e21_V_per_m2": null}, "Ni2": {"Vzz_1e21_V_per_m2": -2.56, "asymmetry": 0.1, "isotope": "61Ni", "quadrupole_coupling_size_MHz": 10.0, "highest_NQR_line_MHz": 5.03}, "Ni3": {"Vzz_1e21_V_per_m2": -3.78, "asymmetry": 0.0, "isotope": "61Ni", "quadrupole_coupling_size_MHz": 14.8, "highest_NQR_line_MHz": 7.4}, "Ni4": {"Vzz_1e21_V_per_m2": -2.19, "asymmetry": 0.27, "isotope": "61Ni", "quadrupole_coupling_size_MHz": 8.57, "highest_NQR_line_MHz": 4.34}, "Au": {"Vzz_1e21_V_per_m2": -1.89, "asymmetry": 0.0, "Vzz_axis": "along c", "isotope": "197Au", "quadrupole_coupling_size_MHz": 25.0, "highest_NQR_line_MHz": 12.5}}}, "ground_state": {"method": "r²SCAN", "program": "our DFT code", "energy_above_hull_meV_per_atom": 32, "magnetic_order": "ferromagnetic", "kind_of_order_is_decided_in_this_method": false}, "notes_on_the_results": {"notes": ["In 10²¹ V/m², Vzz comes out as +0.65 (asymmetry 0.00) at Ni1. That isn't given as a value, since it changes much with the k-points.", "At Au, a coarser mesh of k-points changes the gradient by 9%.", "By Löwdin's projections in our DFT code, Au's d orbitals hold 9.69 electrons, and dxy + dx²−y² − (dxz + dyz)/2 − dz² is −0.02, with z along the axis of Vzz. These counts move charge from anions to cations, so they compare only between sites with like neighbours, and to about 0.03 electron. A positive imbalance makes Vzz more positive, but uneven p orbitals, which aren't counted, often outweigh it.", "The gradient at Au is less sure than the known error says. Those of linear gold(I) were 11 to 38% too small, and those of square-planar gold(III) up to 1.9 mm/s off, most of all where the measured one is near zero.", "The gradient at Ni2, Ni3 and Ni4 is less sure than the known error says. In our repeats of gradients over 0.3 × 10²¹ V/m² that passed our other checks, our DFT code's and VASP's sizes differed by over a quarter at 17 of 48 sites of Ni, against 4% of the sites of most other elements.", "At Ta, Ni2, Ni3 and Ni4, a coarser mesh of k-points may change the gradient by up to a quarter, or by 0.04 × 10²¹ V/m² where it is small.", "The remaining notes are on the crystal's structure and ground state.", "The magnetic order is undecided, since the lowest states are too close to rank with confidence. DFT often gives a metal weak moments that the real one lacks, so this one's may not be real."]}, "run_times": {"this_property": ["Our DFT code, r²SCAN single point with electric field gradients (12 atoms, 1,296 k-points, spin-polarised): 82 s on 16 vCPUs (Intel Xeon).", "Our DFT code, r²SCAN single point with electric field gradients on a coarser k-mesh as a check (12 atoms, 588 k-points, spin-polarised): 95 s on 4 vCPUs (Intel Xeon).", "Our DFT code, r²SCAN single point (12 atoms, 784 k-points, spin-polarised): 53 s on 16 vCPUs (AMD EPYC).", "Together these used 42 vCPU-minutes."]}}